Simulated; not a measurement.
{"material": "amorphous SiO₂/largely crystalline HfO₂ with an oxide layer of 75% Al and 25% Hg", "family": "dipole layers between amorphous silica and largely crystalline hafnia", "design": {"dopant": "Al", "codopant": "Hg", "share": 25}, "added_cations_1e14_per_cm2": {"Al": 5.44, "Hg": 1.81}, "method": "Learned potentials made this structure. NEP89 quenched the two films, and PET-MAD relaxed them, and then, with every mass set to 25 u, melted the middle of the stack at 5000 K, held it at 3200 K for 4.5 ps, cooled it to 1400 K in 9 ps and then to 100 K, and relaxed it. r²SCAN at 500 eV (PAW, Γ point, dipole correction) then relaxed it for up to 12 steps, towards 0.12 eV/Å. Atoms tagged 0 stayed where the potentials put them, and those tagged 2 moved as one body. The undoped stacks' and crystalline oxides' values were calculated beforehand in the DFT code, with the same PAW files. A threshold shift is the vacuum step of a blank, which is the same stack with a layer of HfO₂, less this stack's.", "check_against_measurements": "This method missed its check: for six elements, differences between mean shifts were 0.32 V off, where 0.25 was allowed and predicting no change gives 0.44. That supports a large change's direction, and not its size. The other quantities are unchecked. Measured with Al alone, in other stacks: +40 mV for each 10¹⁴/cm² (Suarez-Segovia et al., IEEE Electron Device Letters), and +0.12 V for 0.56 nm of its oxide (Zheng et al., IEEE Transactions on Electron Devices, 2022). No measured shift was compared for Hg.", "limits": "There is no silicon channel, gate metal or fixed charge, and the layer was put at the interface by hand. The potentials have no explicit long-range electrostatics. PET-MAD's energies favour large dipoles more than r²SCAN's do, so it probably exaggerates differences between layers. The slab's free faces can set its gap. The melt's height is fixed by an assumed volume for each oxide, which the added thickness mostly repeats.", "note": "This is one small glass. Its step scatters from glass to glass by 0.6 to 1.2 V, depending on the layer, so only the mean of many is a prediction. A state's shares are as the DFT code divides it among the atoms, and another division would give other shares.", "zero_of_the_shifts": "The blank only adds HfO₂ to HfO₂, which should shift nothing, yet its vacuum step lies 0.26 ± 0.05 V from that of the stack with no layer, for an unknown cause. So the zero of these shifts is unsure by about that much, and those from the blank were mostly more negative than the measured ones.", "threshold_shift_of_all_cells_V": {"mean": -0.363, "standard_error": 0.088, "cells": 101, "mean_from_the_stack_with_no_layer": -0.082}, "r2SCAN": {"vacuum_step_hafnia_less_silica_eV": -2.534, "slab_gap_eV": 3.935, "highest_filled_state_shares": {"O": 0.86, "Si": 0.01, "Hf": 0.01, "Hg": 0.1, "Al": 0.02}, "lowest_empty_state_shares": {"O": 0.48, "Si": 0.01, "Hf": 0.42, "Hg": 0.08, "Al": 0.01}, "threshold_shift_V": 1.786, "largest_force_left_eV_per_angstrom": 0.098, "dopants": {"Al": {"effective_coordination_number": 4.05, "oxygen_bond_angstrom": 1.777, "share_of_its_oxygens_on_Si": 0.16, "share_of_its_oxygens_on_Hf": 0.74}, "Hg": {"effective_coordination_number": 2.0, "oxygen_bond_angstrom": 2.004, "share_of_its_oxygens_on_Si": 0.25, "share_of_its_oxygens_on_Hf": 0.5}}, "Si_O_Si_bridges": 45, "oxygens_on_one_Si": 6, "O_O_bonds": 0}, "structure_from_the_learned_potentials": {"cell_angstrom": [10.5, 10.5, 28.0], "elements": "O Si Si O Si Si O O O O O O O O Si Si O Si O O Si O Si O O O O O O O O O Si Si Si Si O Si O O O O O O O O O Si Si Si O O Si O Si Si Si O O Si O Si O O O O O O O O Si O O O O Hf O Hf Hf O O Hf O O Hf O O O O O O O O O Hf O O O O Hf Hf O Hf Hf Hf O O Hf O Hf O O Hf Hf Hf O Hf O Hf Hf O Hf O O O O O O O O O O O O Hf O O Hf O O Hf Hf O O Hg Al O O O O Hg O O Al O Al Al O Al Al O O O", "tags": "0011110101001001111010101000011110000011100111111000010001011110000010012121122121112112222211121212122112222122222112121111111221211112222112121111111111111111111", "positions_angstrom": [[3.792, 8.636, 7.406], [7.759, 6.128, 5.673], [9.727, 1.328, 9.299], [8.901, 8.963, 12.515], [0.022, 8.81, 8.742], [2.285, 9.46, 10.831], [2.529, 9.743, 5.476], [3.975, 5.081, 9.548], [0.84, 8.974, 7.28], [9.676, 7.391, 8.736], [9.82, 1.981, 7.808], [0.315, 0.647, 5.788], [1.126, 8.746, 9.941], [5.934, 2.507, 5.382], [5.158, 8.145, 8.147], [5.913, 0.203, 11.638], [7.291, 0.646, 12.36], [3.172, 1.212, 8.845], [5.764, 9.094, 11.973], [5.305, 6.587, 7.764], [0.697, 1.208, 11.984], [7.894, 6.068, 7.284], [5.675, 4.86, 12.105], [7.062, 10.428, 5.336], [6.377, 3.093, 9.338], [6.581, 5.103, 5.224], [7.075, 1.338, 7.534], [5.059, 8.904, 5.099], [7.426, 7.683, 5.264], [5.168, 8.188, 9.722], [3.27, 8.312, 11.476], [6.133, 0.546, 10.05], [7.719, 3.653, 10.072], [0.003, 4.905, 5.811], [1.467, 10.311, 6.561], [2.9, 5.617, 5.606], [6.392, 8.9, 7.404], [5.436, 4.038, 5.69], [4.506, 3.838, 11.649], [5.306, 6.445, 11.792], [8.615, 2.269, 10.091], [0.161, 3.307, 5.658], [8.515, 2.015, 5.485], [7.106, 4.348, 11.447], [1.639, 10.37, 12.02], [0.458, 1.461, 10.367], [2.991, 2.607, 9.69], [8.562, 10.45, 13.077], [6.076, 1.58, 8.794], [7.073, 1.446, 5.916], [10.377, 5.223, 7.41], [4.625, 1.343, 8.114], [3.629, 8.592, 5.77], [8.62, 4.847, 9.406], [6.535, 8.962, 5.765], [9.963, 1.967, 6.188], [4.356, 5.309, 8.029], [1.327, 2.459, 12.781], [9.2, 5.596, 5.09], [3.306, 3.975, 10.543], [3.146, 10.449, 9.862], [4.857, 7.942, 11.287], [9.606, 10.183, 9.018], [1.372, 5.433, 5.138], [4.016, 4.548, 5.018], [2.956, 5.472, 7.231], [5.168, 4.098, 7.305], [2.117, 0.875, 7.635], [9.81, 0.932, 12.779], [3.246, 7.139, 5.198], [9.157, 5.873, 8.263], [3.591, 2.674, 14.504], [4.357, 7.433, 22.982], [2.573, 8.684, 17.436], [0.859, 10.248, 22.937], [5.74, 0.147, 18.931], [4.481, 9.0, 19.328], [0.859, 3.628, 21.447], [4.359, 8.879, 21.46], [9.562, 1.496, 17.609], [6.111, 5.043, 20.965], [2.774, 4.652, 18.292], [1.64, 6.227, 17.366], [6.73, 6.772, 18.146], [4.358, 3.627, 21.449], [5.564, 1.407, 14.903], [1.824, 4.865, 14.33], [6.11, 10.292, 20.975], [0.858, 4.993, 22.922], [7.856, 10.247, 22.936], [7.861, 4.994, 22.922], [2.609, 5.041, 20.966], [6.972, 1.1, 17.534], [3.295, 10.222, 14.635], [2.622, 10.333, 18.802], [7.856, 2.189, 22.978], [8.895, 6.586, 15.676], [7.856, 7.434, 22.98], [7.56, 3.02, 15.286], [6.107, 6.289, 22.552], [8.348, 7.657, 17.179], [4.356, 2.187, 22.98], [0.859, 8.881, 21.462], [6.618, 0.041, 15.853], [5.426, 3.483, 15.247], [2.609, 2.513, 21.164], [9.609, 7.766, 21.17], [7.858, 8.88, 21.46], [9.607, 10.293, 20.98], [5.895, 5.051, 18.835], [6.107, 7.766, 21.169], [2.608, 10.294, 20.977], [9.608, 6.288, 22.552], [9.607, 1.046, 22.561], [2.608, 6.289, 22.552], [0.873, 8.981, 19.339], [9.773, 4.948, 18.858], [0.858, 2.189, 22.976], [8.021, 2.916, 17.236], [6.108, 1.042, 22.558], [9.943, 9.005, 17.27], [9.719, 10.295, 18.834], [4.224, 6.194, 18.418], [6.167, 3.932, 17.166], [0.986, 4.061, 19.274], [5.006, 9.963, 17.128], [0.994, 1.07, 19.162], [9.607, 2.514, 21.166], [4.362, 10.245, 22.934], [7.88, 3.966, 19.21], [4.359, 4.993, 22.922], [1.679, 3.198, 16.92], [9.855, 6.844, 18.465], [3.674, 4.539, 16.302], [4.934, 7.906, 17.39], [9.609, 5.041, 20.964], [6.106, 2.514, 21.165], [7.857, 3.628, 21.447], [2.609, 7.767, 21.17], [4.176, 7.253, 15.711], [2.39, 6.53, 15.488], [2.608, 1.044, 22.559], [7.88, 9.466, 19.176], [0.858, 7.434, 22.981], [8.811, 3.938, 13.968], [0.832, 1.816, 17.554], [10.022, 4.835, 12.726], [8.207, 10.417, 14.681], [2.041, 4.617, 11.268], [6.776, 8.538, 16.278], [8.975, 7.634, 13.98], [5.801, 4.661, 13.734], [1.743, 0.462, 16.86], [2.453, 3.586, 15.394], [4.653, 0.94, 12.293], [1.146, 4.217, 12.686], [0.861, 7.862, 17.877], [9.483, 4.19, 17.096], [4.052, 1.052, 13.91], [2.251, 9.605, 15.81], [4.317, 3.82, 19.299], [4.112, 1.151, 19.041], [1.387, 8.153, 15.213]]}, "structure_after_r2SCAN": {"cell_angstrom": [10.5, 10.5, 28.0], "elements": "O Si Si O Si Si O O O O O O O O Si Si O Si O O Si O Si O O O O O O O O O Si Si Si Si O Si O O O O O O O O O Si Si Si O O Si O Si Si Si O O Si O Si O O O O O O O O Si O O O O Hf O Hf Hf O O Hf O O Hf O O O O O O O O O Hf O O O O Hf Hf O Hf Hf Hf O O Hf O Hf O O Hf Hf Hf O Hf O Hf Hf O Hf O O O O O O O O O O O O Hf O O Hf O O Hf Hf O O Hg Al O O O O Hg O O Al O Al Al O Al Al O O O", "tags": "0011110101001001111010101000011110000011100111111000010001011110000010012121122121112112222211121212122112222122222112121111111221211112222112121111111111111111111", "positions_angstrom": [[3.792, 8.636, 7.406], [7.759, 6.128, 5.673], [9.748, 1.29, 9.275], [9.163, 8.733, 12.216], [0.035, 8.784, 8.735], [2.356, 9.385, 10.768], [2.529, 9.743, 5.476], [4.028, 5.053, 9.549], [0.84, 8.974, 7.28], [9.678, 7.378, 8.754], [9.82, 1.981, 7.808], [0.315, 0.647, 5.788], [1.15, 8.702, 9.927], [5.934, 2.507, 5.382], [5.158, 8.145, 8.147], [6.086, 0.004, 11.481], [7.489, 0.385, 12.185], [3.182, 1.173, 8.828], [5.878, 8.928, 11.951], [5.305, 6.587, 7.764], [0.778, 1.109, 11.904], [7.894, 6.068, 7.284], [5.702, 4.757, 12.063], [7.062, 10.428, 5.336], [6.383, 3.004, 9.377], [6.581, 5.103, 5.224], [7.075, 1.338, 7.534], [5.059, 8.904, 5.099], [7.426, 7.683, 5.264], [5.192, 8.141, 9.718], [3.318, 8.23, 11.428], [6.268, 0.362, 9.906], [7.745, 3.602, 10.037], [0.003, 4.905, 5.811], [1.467, 10.311, 6.561], [2.9, 5.617, 5.606], [6.392, 8.9, 7.404], [5.436, 4.038, 5.69], [4.512, 3.757, 11.616], [5.309, 6.34, 11.794], [8.67, 2.243, 10.1], [0.161, 3.307, 5.658], [8.515, 2.015, 5.485], [7.141, 4.299, 11.41], [1.79, 10.329, 11.978], [0.514, 1.385, 10.31], [2.994, 2.553, 9.683], [8.755, 10.152, 12.879], [6.085, 1.516, 8.777], [7.073, 1.446, 5.916], [10.377, 5.223, 7.41], [4.625, 1.343, 8.114], [3.629, 8.592, 5.77], [8.615, 4.814, 9.378], [6.535, 8.962, 5.765], [9.963, 1.967, 6.188], [4.356, 5.309, 8.029], [1.332, 2.391, 12.703], [9.2, 5.596, 5.09], [3.337, 3.926, 10.49], [3.199, 10.372, 9.794], [4.898, 7.834, 11.266], [9.615, 10.153, 9.01], [1.372, 5.433, 5.138], [4.016, 4.548, 5.018], [2.956, 5.472, 7.231], [5.168, 4.098, 7.305], [2.117, 0.875, 7.635], [9.941, 0.734, 12.724], [3.246, 7.139, 5.198], [9.157, 5.873, 8.263], [3.734, 2.279, 14.234], [4.637, 6.908, 22.613], [2.825, 8.182, 17.084], [1.14, 9.722, 22.568], [6.007, -0.338, 18.587], [4.756, 8.497, 18.983], [1.139, 3.102, 21.078], [4.64, 8.354, 21.091], [9.81, 1.022, 17.282], [6.391, 4.517, 20.596], [3.018, 4.179, 18.0], [1.867, 5.762, 17.127], [7.009, 6.244, 17.751], [4.638, 3.101, 21.08], [5.721, 1.022, 14.658], [1.968, 4.569, 14.134], [6.391, 9.767, 20.606], [1.138, 4.468, 22.553], [8.136, 9.721, 22.567], [8.141, 4.469, 22.553], [2.889, 4.516, 20.597], [7.218, 0.598, 17.173], [3.595, 9.761, 14.346], [2.899, 9.838, 18.44], [8.136, 1.664, 22.609], [9.136, 6.168, 15.263], [8.136, 6.908, 22.612], [7.716, 2.617, 14.926], [6.388, 5.764, 22.183], [8.592, 7.195, 16.777], [4.637, 1.662, 22.611], [1.139, 8.356, 21.093], [6.733, -0.431, 15.512], [5.564, 3.086, 14.992], [2.889, 1.987, 20.796], [9.889, 7.241, 20.801], [8.139, 8.355, 21.092], [9.887, 9.768, 20.611], [6.159, 4.564, 18.494], [6.388, 7.241, 20.8], [2.888, 9.768, 20.609], [9.888, 5.762, 22.183], [9.887, 0.52, 22.192], [2.888, 5.763, 22.183], [1.134, 8.478, 18.98], [10.022, 4.452, 18.47], [1.139, 1.664, 22.608], [8.253, 2.425, 16.845], [6.388, 0.516, 22.19], [10.208, 8.526, 16.903], [9.976, 9.803, 18.464], [4.5, 5.707, 18.104], [6.369, 3.404, 16.868], [1.22, 3.552, 18.934], [5.198, 9.487, 16.821], [1.265, 0.568, 18.824], [9.888, 1.989, 20.797], [4.643, 9.72, 22.565], [8.153, 3.449, 18.837], [4.64, 4.467, 22.553], [1.906, 2.724, 16.615], [10.055, 6.353, 18.095], [3.841, 4.127, 16.006], [5.222, 7.405, 17.067], [9.889, 4.516, 20.596], [6.387, 1.988, 20.797], [8.137, 3.103, 21.078], [2.889, 7.242, 20.801], [4.476, 6.798, 15.385], [2.663, 6.125, 15.268], [2.888, 0.518, 22.191], [8.153, 8.95, 18.825], [1.139, 6.908, 22.612], [8.895, 3.733, 13.722], [1.079, 1.328, 17.226], [10.075, 4.827, 12.595], [8.395, 9.993, 14.463], [2.052, 4.582, 11.153], [6.984, 8.076, 15.961], [9.32, 7.261, 13.563], [5.879, 4.475, 13.665], [1.992, -0.021, 16.53], [2.579, 3.194, 15.075], [4.831, 0.793, 12.069], [1.169, 4.136, 12.54], [1.074, 7.379, 17.534], [9.721, 3.696, 16.709], [4.222, 0.679, 13.669], [2.507, 9.136, 15.481], [4.58, 3.323, 18.95], [4.384, 0.653, 18.746], [1.624, 7.704, 14.886]]}, "run_times": ["melt and quench of 2 cells with the learned potential PET-MAD, 64 runs (163 atoms): 2,232 to 5,127 s each on 4 vCPUs (AMD EPYC, Intel Xeon).", "r²SCAN relaxation, 123 runs (163 atoms): 96 to 1,731 s each on 16 vCPUs (AMD EPYC, Intel Xeon).", "HSE06 single point, 3 runs (163 atoms): 412 to 767 s each on 16 vCPUs (AMD EPYC, Intel Xeon)."]}